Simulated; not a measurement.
{"formula": "Ag2ZnSiSe4", "space_group": "I-4", "property": "point defect", "of": {"defect": "Zn on Si's site"}, "method": {"name": "HSE06 supercell at one k-point, with the atoms held where r²SCAN left them after a search in PBEsol, and corrected for its size", "program": "VASP 6.6.1, with our DFT code for the band gap and the permittivities, and pydefect 0.10.1 for the correction", "known_error": "This sort of defect wasn't checked systematically, but donors' levels deeper than 0.1 eV were 0.3 eV from measured ones on average, and anion vacancies' 0.5 eV."}, "notes": ["Charges from +4 to −2 were calculated, in a supercell of 48 atoms whose images lie 10.9 Å apart. There, at one mean-value k-point, away from Γ, VASP relaxed 19 defect structures with PBEsol, and then, with r²SCAN, the best at each charge that the defect held. A relaxation stops, often at its first step in the second functional, once it is predicted to gain under 4 meV more in the first or 8 meV in the second, and that gain is counted. One that runs out of steps may have up to 50 meV left. The size correction (after Kumagai and Oba) uses a static permittivity of 9.5 to 10.0 by axis.", "Only the nearest neighbours are listed, so longer bonds may be left out.", "The remaining notes are on the crystal's structure and ground state.", "r²SCAN puts Cu's and Ag's filled d levels too high, so such a compound's gap is typically 0.6 to 1.1 eV too narrow, and can close."], "caution": "Some of these results are doubtful; see the notes after them.", "structure": {"cell": {"a": 5.981, "c": 10.79}, "sites": [["Ag", "2a", 0, 0, 0], ["Ag", "2c", 0, 0.5, 0.25], ["Zn", "2b", 0, 0, 0.5], ["Si", "2d", 0, 0.5, 0.75], ["Se", "8g", 0.2096, 0.2645, 0.6295]], "relaxed_in": "r²SCAN", "starting_structure": "a calculated one, made by putting other elements into a structure from the Materials Project or the Crystallography Open Database and relaxing it with the learned potential PET-OMat"}, "values": {"host_band_gap_eV": 1.97, "stable_charges": [0, -1, -2], "transition_levels": [{"charges": "0/-1", "above_valence_band_eV": 0.4, "below_conduction_band_eV": 1.57}, {"charges": "-1/-2", "above_valence_band_eV": 0.91, "below_conduction_band_eV": 1.06}]}, "ground_state": {"method": "r²SCAN", "program": "our DFT code", "energy_above_hull_meV_per_atom": 6, "magnetic_order": "none"}, "notes_on_the_results": {"notes": ["VASP then ran HSE06 on five of the defect's structures and on the perfect cell, with the atoms held. Those are the states that were stable in r²SCAN or might become so, and the hybrid hasn't tested any other charge. The valence-band top is the perfect cell's highest level, moved by r²SCAN's step from its k-point to the true top, and the gap of 2.0 eV is HSE06's by our DFT code.", "A carrier is widely spread in the hybrid. In so small a cell its exchange with itself and the size correction then make its level too deep, so that isn't settled.", "A charge of +1 isn't counted, since its last carriers are probably the band's own, which only so small a cell holds near the defect.", "As the Fermi level rises through the gap, the defect's charge seems to go from +1 to 0, then −1, then −2. (+1/0) isn't settled, and came out 0.09 eV above the valence-band top and 1.88 eV below the conduction-band bottom. (0/−1) lies 0.40 eV above the valence-band top and 1.57 eV below the conduction-band bottom. (−1/−2) lies 0.91 eV above the valence-band top and 1.06 eV below the conduction-band bottom.", "Counting from the valence-band top, the study from r²SCAN's energies, in the same gap, has (0/−1) at 0.65 eV; (−1/−2) at 1.09 eV. Not all of that study's levels are settled.", "At a charge of −2, it has 4 Se at 2.42 Å, where Si had 4 Se at 2.29 Å. At a charge of −1, with one unpaired electron and 51% of the atoms' spin on four Se and one Ag, it has 4 Se at 2.41 to 2.44 Å, where Si had 4 Se at 2.29 Å. At a charge of 0, it has 4 Se at 2.40 to 2.43 Å, where Si had 4 Se at 2.29 Å. At a charge of +1, with one unpaired electron, it has 4 Se at 2.32 to 2.67 Å, where Si had 4 Se at 2.29 Å, and lies 0.6 Å off the site, and one Se atom has moved 1.0 Å off its site.", "At a charge of +1 a carrier has a wide orbital, which in so small a cell gains up to 0.11 eV too much by exchange with itself, so it may be bound that much less."]}, "run_times": {"this_property": ["Our DFT code, r²SCAN single point (8 atoms, 4×4×4 k-mesh): 10 s on 4 vCPUs (AMD EPYC).", "Our DFT code, HSE06 single point with band energies (8 atoms, 75 k-points, bands at 2 k-points): 57 s on 16 vCPUs (AMD EPYC).", "Our DFT code, r²SCAN single point with band energies (8 atoms, 5×5×5 k-mesh, bands at 4 k-points): 11 s on 4 vCPUs (AMD EPYC).", "Our DFT code, r²SCAN DFPT Γ-point phonons, permittivity and Born charges with their ground state (8 atoms, 128 k-points, further k-points of its own for the field's response): 70 s on 16 vCPUs (AMD EPYC).", "pydefect, finite-size charge corrections, 27 runs: 1 to 3 s each on 4 vCPUs, summing to 51 s.", "Its runs, timed or not, include those on the perfect crystal, and the semilocal search for the defect's structures."]}}